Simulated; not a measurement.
{"subject": "Segregation of Mg in place of Al to the Σ3 (111)[1-10] symmetric tilt boundary of RuAl (CsCl type)", "series": ["Guests in place of Al at the Σ3 (111)[1-10] symmetric tilt boundary of RuAl (CsCl type), in which the guest changes", "Mg in place of Al at the grain boundaries of RuAl (CsCl type), in which the boundary changes"], "method": "Plane-wave PAW r²SCAN, at a cutoff of 450 eV, with no spin–orbit coupling, zero-point energy or entropy. The periodic cell has 112 sites and one guest for every 0.62 nm² of the boundary, 8.4 Å from its images. Its size is fixed, and its second boundary, whose atoms are held, is 12.5 Å away. The learned potential PET-MAD proposed forms at the boundary from 20 starts. r²SCAN relaxed 2 of those forms, mostly the likeliest to be lowest. The perfect crystal, in a cell of 128 sites, was searched likewise. Throughout, the perfect crystal included, the guest replaces one Al atom. It may prefer another sort of site, which isn't compared here. A guest beside a vacancy wasn't tried, and a large one may lie lower there. Relaxations ran to 0.015 eV/Å, looser than the program's default, on 6 k-points with a Gaussian smearing of 0.25 eV. Each energy is a single point on 39 k-points, at a smearing of 0.15 eV, with a search for lower electronic states, extrapolated to no smearing. In those the program solves a few k-points and interpolates to the rest, which isn't its default, and the search's trials take a coarser mesh. The other cells' meshes are about as dense. The other methods are such single points on r²SCAN's lowest structures, scaled to their own volume of RuAl: PBEsol (360 eV, lengths × 0.9975) and RPBE (360 eV, lengths × 1.0131). Neighbours are an element's atoms up to 1.25 times as far as its nearest. A segregation energy is a form's energy less that of the guest's lowest form in the perfect crystal, so a negative one means that the boundary binds it. Whether the guest would dissolve or precipitate isn't tested.", "known_errors": "In our tests on 6 cases in conducting compounds, twice the area moved the lowest segregation energy by 0.03 eV on average (3% of the mean size, and at most 0.05 eV), and the change in the work of separation by 0.02 eV on average (2% of the mean size, and at most 0.03 eV). Harder searches on other potentials found a form over 0.05 eV lower, in the bulk or at the boundary, in 1 of 20 random cases, and on the faces in 1 of 20. The wider cells were of NiAl, RuAl and TiN, the searches were in those, ZrN and TaN, and neither had a silicide or an antisite.", "lab_check": "Too few measurements could be compared to pass or fail our segregation energies in conducting compounds. Against the only one, a loosely measured free energy in NiAl, r²SCAN bound the guest too strongly, by 438% of the measured size.", "clean_boundary": {"method": "r²SCAN", "crystal": "CsCl type", "sigma": 3, "disorientation_deg": 60.0, "energy_J_m2": 1.557, "excess_volume_A": 0.43, "work_of_separation_J_m2": 4.41, "roomiest_hole_radius_A": 2.08, "roomiest_hole_radius_in_the_bulk_A": 1.67, "repeat_in_coincidence_cells": 1, "found_by": "A search of 1,140 trials on interatomic potentials, ranked by the learned PET-MAD, varied the grains' slide, the boundary's number of atoms and its repeat, at the crystal's composition. r²SCAN relaxed the lowest candidates, and this is the lowest of those that ended soundly, or the simplest that ties with it."}, "in_the_perfect_crystal": [{"form": "in place of Al", "r²SCAN": {"site_without_the_guest": {"neighbours": "8 Ru at a mean 2.58 Å and 6 Al at a mean 2.98 Å", "Voronoi_volume_A3": 13.3}, "guest_to_neighbours_A": {"Ru": [2.63, 2.63, 2.63, 2.63, 2.63, 2.63, 2.63, 2.63], "Al": [2.97, 2.97, 2.97, 2.97, 2.97, 2.97]}, "guest_Voronoi_volume_A3": 13.8, "largest_move_of_the_host_A": 0.05, "guest_Bader_charge_e": 1.6}}], "at_the_boundary": [{"form": "in place of Al, on the plane (the roomiest site)", "such_places_per_nm2": 6.49, "r²SCAN": {"site_without_the_guest": {"neighbours": "8 Ru at a mean 2.68 Å and 6 Al at a mean 3.12 Å", "Voronoi_volume_A3": 15.8}, "guest_to_neighbours_A": {"Ru": [2.7, 2.7, 2.73, 2.73, 2.73, 2.73, 2.73, 2.73], "Al": [3.1, 3.1, 3.1, 3.1, 3.1, 3.1]}, "guest_Voronoi_volume_A3": 16.3, "largest_move_of_the_host_A": 0.09, "guest_Bader_charge_e": 1.59, "segregation_energy_eV": -1.07}}, {"form": "in place of Al, 2.0 Å from the plane (the tightest site)", "such_places_per_nm2": 12.98, "r²SCAN": {"site_without_the_guest": {"neighbours": "7 Ru at a mean 2.54 Å and 6 Al at a mean 3.08 Å", "Voronoi_volume_A3": 14.4}, "guest_to_neighbours_A": {"Ru": [2.59, 2.6, 2.6, 2.6, 2.6, 2.6, 2.73], "Al": [3.01, 3.02, 3.02, 3.12, 3.12, 3.12, 3.73]}, "guest_Voronoi_volume_A3": 15.2, "largest_move_of_the_host_A": 0.09, "guest_Bader_charge_e": 1.59, "segregation_energy_eV": -0.42}}], "lowest_form": {"segregation_energy_eV": {"r²SCAN": -1.07, "PBEsol": -1.0, "RPBE": -0.96}, "agreement": "The methods agree on the sign. In r²SCAN, PBEsol and RPBE the boundary binds the guest. They span 0.11 eV, or 10% of the largest."}, "cohesion": {"method": "The cell is parted at a weak cut, though not the weakest, by 13 Å of vacuum, with a dipole correction, and relaxed. The change in the work of separation is the guest's energy on the faces less that in its lowest form at the boundary (Rice and Wang's measure), so a positive one strengthens it and a negative one embrittles it. This is ideal brittle parting, with no plasticity, and it matters only as far as the guest gathers there. r²SCAN relaxed 3 of the potential's forms on the faces.", "lab_check": "Too few measurements could be compared to pass or fail our changes to cohesion in conducting compounds. r²SCAN had the right sign for 0 of 2 guests that mechanical tests find to strengthen NiAl's boundaries, or for 2 of 2 with the guest left where the cut finds it. No other compound was checked.", "doubts": ["Some of these results are doubtful; see the notes after them."], "with_the_guest_in_its_lowest_form_on_or_just_under_either_face": {"form": "in place of Al, 0.3 Å beyond the outermost plane of a face that ends in Al", "r²SCAN": {"site_without_the_guest": {"neighbours": "4 Ru at a mean 2.50 Å and 3 Al at a mean 2.90 Å"}, "guest_off_that_site_A": 0.35, "guest_to_neighbours_A": {"Ru": [2.66, 2.72, 2.73, 2.73], "Al": [3.09, 3.1, 3.1]}, "largest_move_of_the_host_A": 0.17, "guest_Bader_charge_e": 1.37, "change_in_work_function_eV": -0.38, "segregation_energy_eV": -1.49}, "change_in_work_of_separation_eV_per_guest": {"r²SCAN": -0.43, "PBEsol": -0.53, "RPBE": -0.41}, "at_this_coverage": {"r²SCAN": {"J_m2": -0.11, "percent_of_the_clean_work": -2.5}}, "agreement": "The methods agree on the sign. In r²SCAN, PBEsol and RPBE it lowers the work of this parting, which may not be the easiest. They span 0.12 eV, or 23% of the largest."}, "with_the_guest_left_where_that_cut_finds_it": "the same form", "notes_on_the_results": {"doubts": ["In r²SCAN, PBEsol and RPBE, on the faces, the cell without the guest is magnetic, and the guest can change its moments.", "So its faces are metastable, and the value of a guest that disturbs them is unsure by up to about 0.8 eV."]}}, "structure": {"about": "The lowest form at the boundary, relaxed in r²SCAN, in Å, from the guest outwards. The boundary is normal to z.", "cell": [[8.437, 0.0, 0.0], [4.219, 7.307, 0.0], [0.0, 0.0, 24.968]], "atoms": "Mg 0.00 0.00 0.00; Ru 0.00 0.00 2.70; Ru 0.00 0.00 -2.70; Ru 2.14 1.24 1.16; Ru -2.14 1.24 -1.16; Ru -2.14 1.24 1.16; Ru 2.14 1.24 -1.16; Ru 0.00 -2.47 -1.16; Ru 0.00 -2.47 1.16; Al 2.08 -1.20 1.96; Al 0.00 2.41 1.96; Al -2.08 -1.20 -1.96; Al 0.00 2.41 -1.96; Al 2.08 -1.20 -1.96; Al -2.08 -1.20 1.96; Al -2.12 -3.65 0.00; Al -4.22 -0.01 0.00; Al 0.00 -2.43 3.75; Al 0.00 -2.43 -3.76; Al 2.11 1.22 3.76; Al -2.11 1.22 3.75; Al 2.11 1.22 -3.76; Al -2.11 1.22 -3.76; Ru -2.12 -3.64 -2.61; Ru -2.13 -3.64 2.61; Ru -4.22 -0.02 2.61; Ru -4.22 -0.02 -2.62; Ru -4.22 -2.44 -1.17; Ru -4.22 -2.44 1.17; Ru 2.11 -1.22 4.50; Ru -2.11 -1.22 -4.50; Ru 2.11 -1.22 -4.50; Ru -2.11 -1.22 4.50; Ru 0.00 2.44 4.50; Ru 0.00 2.44 -4.50; Al 4.22 2.44 1.97; Al 4.22 2.44 -1.97; Al 0.00 0.00 5.37; Al 0.00 0.00 -5.37; Al -4.22 -2.43 -3.76; Al -4.22 -2.43 3.76; Ru 4.22 2.44 4.49; Ru 4.22 2.44 -4.49; Ru 0.00 -2.44 6.25; Ru 2.11 1.22 6.25; Ru -2.11 1.22 6.25; Ru 2.11 1.22 -6.25; Ru 0.00 -2.44 -6.25; Ru -2.11 1.22 -6.25; Al 2.11 -3.65 5.36; Al 4.22 0.00 5.36; Al -2.11 -3.65 -5.37; Al 2.11 -3.65 -5.37; Al -2.11 -3.65 5.36; Al 4.22 0.00 -5.37; Al -6.32 -3.65 0.00; Al 0.00 2.43 7.13; Al 2.11 -1.22 7.13; Al 0.00 2.43 -7.13; Al -2.11 -1.22 -7.13; Al -2.11 -1.22 7.13; Al 2.11 -1.22 -7.13; Ru -6.31 -3.64 -2.61; Ru -6.31 -3.64 2.61; Ru -4.22 -2.44 -6.25; Ru -4.22 -2.44 6.25; Ru 0.00 0.00 8.00; Ru 0.00 0.00 -8.00; Al 4.22 2.43 7.12; Al 4.22 2.44 -7.13; Ru 2.11 3.65 8.00; Ru -2.11 3.65 8.00; Ru -2.11 3.65 -8.00; Ru 2.11 3.65 -8.00; Ru -4.22 0.00 8.00; Ru -4.22 0.00 -8.00; Al 2.11 1.22 8.74; Al -2.11 1.22 8.74; Al 2.11 1.22 -8.74; Al -2.11 1.22 -8.74; Al 0.00 -2.44 8.74; Al 0.00 -2.44 -8.74; Al -4.22 -2.44 8.74; Al -4.22 -2.44 -8.74; Ru 0.00 2.43 9.87; Ru 2.11 -1.22 9.87; Ru -2.11 -1.22 9.87; Ru 0.00 2.44 -9.87; Ru -2.11 -1.22 -9.87; Ru 2.11 -1.22 -9.87; Al 0.00 0.00 10.53; Al 0.00 0.00 -10.53; Ru 4.22 2.43 9.87; Ru 4.22 2.43 -9.87; Al 4.22 0.00 10.53; Al 2.11 3.65 10.53; Al 4.22 0.00 -10.53; Al 2.11 3.65 -10.53; Ru 2.11 1.22 11.32; Ru 0.00 -2.44 11.32; Ru -2.11 1.22 11.32; Ru 2.11 1.22 -11.32; Ru 0.00 -2.44 -11.32; Ru -2.11 1.22 -11.32; Ru -4.22 -2.44 11.32; Ru -4.22 -2.44 -11.32; Al 0.00 2.44 12.48; Al 2.11 -1.22 12.48; Al -2.11 -1.22 12.48; Al 6.33 3.65 10.53; Al 6.33 3.65 -10.53; Al 4.22 2.44 12.48"}, "run_times": ["relaxations with the learned potential PET-MAD, which propose the guest's sites, 3 runs (112 to 128 atoms): 51 to 84 s each on 16 vCPUs (AMD EPYC).", "r²SCAN relaxation, 12 runs (112 to 128 atoms): 88 to 1,916 s each on 8 vCPUs (AMD EPYC, AMD EPYC 9755, Intel Xeon).", "r²SCAN single point, with a search for lower electronic states, in the DFT code (128 atoms): 162 s on 16 vCPUs (AMD EPYC).", "r²SCAN single point, with a search for lower electronic states, in the DFT code, 2 runs (112 to 128 atoms): 31 to 71 s each on one H100.", "PBEsol stresses of the perfect crystal, for its lattice, in the DFT code (2 atoms): 5 s on 16 vCPUs (AMD EPYC).", "PBEsol single point, with a search for lower electronic states, in the DFT code, 3 runs (112 to 128 atoms): 17 to 33 s each on one H200.", "RPBE stresses of the perfect crystal, for its lattice, in the DFT code (2 atoms): 5 s on 16 vCPUs (AMD EPYC).", "RPBE single point, with a search for lower electronic states, in the DFT code, 2 runs (112 to 128 atoms): 21 to 56 s each on one H200.", "RPBE single point, with a search for lower electronic states, in the DFT code, 2 runs (112 to 128 atoms): 21 to 87 s each on one H100.", "r²SCAN single point, with a search for lower electronic states, in the DFT code, 3 runs (112 atoms): 739 to 3,587 s each on 8 vCPUs (AMD EPYC, Intel Xeon).", "PBEsol single point, with a search for lower electronic states, in the DFT code, 2 runs (112 atoms): 210 to 312 s each on 8 vCPUs (AMD EPYC).", "RPBE single point, with a search for lower electronic states, in the DFT code, 2 runs (112 atoms): 281 to 357 s each on 8 vCPUs (AMD EPYC).", "r²SCAN single point, with a search for lower electronic states, in the DFT code (112 atoms): 79 s on one H200.", "PBEsol single point, with a search for lower electronic states, in the DFT code (112 atoms): 32 s on one H100."]}